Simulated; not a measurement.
{"formula": "Cs2ScTe3O12", "space_group": "R-3m", "property": "Bader charges", "method": {"name": "r²SCAN, with Bader's analysis of the density", "program": "our DFT code", "known_error": "In our tests on over 100 crystals, our DFT code's and VASP's mean charges of an element differed by 0.01 e in the median, and by about 0.3 e at most, in perchlorates, where our DFT code's match a calculation with all the electrons."}, "notes": ["A Bader charge is not an oxidation state: in a salt it's usually smaller, and in an alloy it also counts how the atoms share the space.", "Our own script averages the atoms' charges, and gives any maximum of the density on a bond between two like atoms of a non-metal or metalloid to those atoms.", "Electrons between the atoms, as in an electride, count as an atom's unless the density has a maximum there.", "The values leave out spin–orbit coupling.", "The remaining notes are on the crystal's structure and ground state.", "Without a U, r²SCAN can turn an insulating oxide or halide with moments into a metal.", "r²SCAN can give a metal moments that are too large, or that the real one lacks, and can choose the wrong order."], "caution": "The crystal's structure or ground state is in some doubt; see the notes after the results.", "structure": {"cell": {"a": 7.289, "c": 18.091}, "sites": [["Cs", "6c", 0, 0, 0.3738], ["Sc", "3a", 0, 0, 0], ["Te", "9d", 0.5, 0, 0.5], ["O", "18h", 0.1306, 0.8694, 0.1871], ["O", "18h", 0.1352, 0.8648, 0.9338]], "relaxed_in": "r²SCAN", "starting_structure": "a calculated one from the Alexandria database"}, "values": {"mean_charges_e": {"Cs": 0.91, "Sc": 2.17, "Te": 3.5, "O": -1.21}, "mean_basin_volumes_Å3": {"Cs": 35.0, "Sc": 8.3, "Te": 8.4, "O": 14.5}}, "ground_state": {"method": "r²SCAN", "program": "our DFT code", "energy_above_hull_meV_per_atom": 0, "magnetic_order": "ferromagnetic", "kind_of_order_is_decided_in_this_method": false}, "notes_on_the_results": {"notes": ["The remaining notes are on the crystal's structure and ground state.", "The magnetic order is undecided, since the lowest states are too close to rank with confidence.", "The ground state's Fermi level lies about 0.2 eV below a gap of about 2.3 eV, with 1 hole between them for every 18 atoms."]}, "run_times": {"this_property": ["Our DFT code, r²SCAN single point with Bader charges (18 atoms, 7×7×7 k-mesh, spin-polarised): 17 s on 16 vCPUs (AMD EPYC)."]}}